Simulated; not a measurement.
{"formula": "La12Rh6In", "space_group": "Im-3", "property": "Bader charges", "method": {"name": "r²SCAN, with Bader's analysis of the density", "program": "our DFT code", "known_error": "In our tests on over 100 crystals, our DFT code's and VASP's mean charges of an element differed by 0.01 e in the median, and by about 0.3 e at most, in perchlorates, where our DFT code's match a calculation with all the electrons."}, "notes": ["A Bader charge is not an oxidation state: in a salt it's usually smaller, and in an alloy it also counts how the atoms share the space.", "Our own script averages the atoms' charges, and gives any maximum of the density on a bond between two like atoms of a non-metal or metalloid to those atoms.", "Electrons between the atoms, as in an electride, count as an atom's unless the density has a maximum there."], "structure": {"cell": {"a": 10.372}, "sites": [["La", "24g", 0, 0.1839, 0.3109], ["Rh", "12e", 0.1384, 0, 0.5], ["In", "2a", 0, 0, 0]], "relaxed_in": "r²SCAN", "starting_structure": "a calculated one from the Alexandria database"}, "values": {"mean_charges_e": {"La": 0.98, "Rh": -1.58, "In": -1.8}, "mean_basin_volumes_Å3": {"La": 28.3, "Rh": 27.3, "In": 48.0}, "electrons_outside_the_atoms_per_formula_unit": 0.5}, "ground_state": {"method": "r²SCAN", "program": "our DFT code", "energy_above_hull_meV_per_atom": 19, "magnetic_order": "none"}, "notes_on_the_results": {"notes": ["The density has maxima away from the nuclei, whose 0.50 electrons per formula unit belong to no atom."]}, "run_times": {"this_property": ["Our DFT code, r²SCAN single point with Bader charges (19 atoms, 6×6×6 k-mesh): 18 s on 16 vCPUs (Intel Xeon)."]}}